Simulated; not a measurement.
{"formula": "FeInZrS3", "space_group": "Cmcm", "property": "relaxed structure and formation energy", "method": {"name": "r²SCAN", "program": "dft", "known_error": "On magnetic metals in our tests, it missed measured formation enthalpies by 0.08 eV per atom and volumes by 2% on average. Its competing phases and elements may have used any of our builds. Put on one zero, their energies agreed within 0.13 meV per atom in nine of ten, but about one magnetic run in fifty ended in another state."}, "notes": ["A learned potential took the relaxation's first steps, and DFT finished it. No distortion of lower symmetry was looked for, except any that an order of spins or orbitals brings, so the crystal may be unstable against one.", "The hull is built from a list of measured and predicted phases of these elements, in the same method. Most of those were relaxed by a learned potential and then loosely by DFT, which in a few left the potential's cell as it was.", "In our tests the cohesive energies of 22 transition metals missed by 0.4 eV per atom on average, and a compound carries its elements' errors in proportion.", "The states at the Fermi level are averaged over about 0.1 eV.", "A label such as S1 counts that element's sites, in the structure's order.", "Our list of phases has no other structure of this formula, so none was compared.", "Without a U, r²SCAN can turn an insulating sulfide or selenide with moments into a metal, as r²SCAN did GaV₄S₈ in our tests, though most such metals had no gap in HSE06 either.", "r²SCAN can give a metal moments that are too large, or that the real one lacks, and can choose the wrong order.", "r²SCAN puts the magnetic metals Cr, Fe and Co too low in energy beside many of their compounds, so this crystal's energy above the hull may be too high."], "caution": "Some of these results are doubtful; see the notes after them.", "values": {"formation_energy_eV_per_atom": -1.058, "energy_above_hull_meV_per_atom": 73, "cohesive_energy_eV_per_atom": 4.66, "band_gap_eV": 0.0, "states_at_fermi_level_per_eV_per_atom": 0.22, "unenhanced_sommerfeld_coefficient_mJ_per_K2_per_mol_of_atoms": 0.52, "density_g_per_cm3": 4.63, "volume_Å3_per_atom": 21.39, "magnetic_order": "ferromagnetic", "kind_of_order_is_decided_in_this_method": false, "net_moment_μB_per_formula_unit": 3.0, "dimensions_of_bonding": 3, "is_polar": false, "nearest_neighbours_Å": {"Fe–S": 2.29, "Zr–S": 2.6, "In–S": 3.14}, "neighbours": {"Fe": "4 S (2 at 2.29 and 2 at 2.33 Å) and 4 Zr at 3.09 Å [FeS₄ tetrahedron, angles 105 to 112°]", "In": "8 S (2 at 3.14, 4 at 3.25 and 2 at 3.45 Å), 2 Fe at 3.66 Å and 2 In at 3.69 Å", "Zr": "6 S (4 at 2.60 and 2 at 2.62 Å), 4 Fe at 3.09 Å and 2 Zr at 3.69 Å [ZrS₆ octahedron]", "S1": "2 Fe at 2.33 Å (105° apart), 2 Zr at 2.62 Å and 2 In at 3.14 Å", "S2": "1 Fe at 2.29 Å, 2 Zr at 2.60 Å and 3 In (2 at 3.25 and 1 at 3.45 Å)"}, "shortest_distances_of_other_pairs_Å": {"Fe–Fe": 3.69}, "lowest_mixture_of_other_formulas": [{"formula": "ZrS2", "space_group": "P-3m1", "share_of_atoms": 0.5, "formation_energy_eV_per_atom": -1.793, "structure_is_from": "the Materials Project"}, {"formula": "InS", "space_group": "P6_3/mmc", "share_of_atoms": 0.333, "formation_energy_eV_per_atom": -0.707, "structure_is_by_analogy": true}, {"formula": "Fe", "share_of_atoms": 0.167}], "energy_above_that_mixture_meV_per_atom": 73}, "structure": {"cell": {"a": 3.688, "b": 14.269, "c": 9.754}, "sites": [["Fe", "4c", 0, 0.4669, 0.25], ["In", "4c", 0, 0.7449, 0.25], ["Zr", "4a", 0, 0, 0], ["S", "4c", 0, 0.0667, 0.25], ["S", "8f", 0, 0.377, 0.0559]], "relaxed_in": "r²SCAN", "before_relaxation": {"source": "a calculated one from the Open Quantum Materials Database", "space_group": "Cmcm", "cell": {"a": 3.648, "b": 14.217, "c": 9.752}, "sites": [["Fe", "4c", 0, 0.4645, 0.25], ["In", "4c", 0, 0.7459, 0.25], ["Zr", "4a", 0, 0, 0], ["S", "4c", 0, 0.0659, 0.25], ["S", "8f", 0, 0.3747, 0.0564]]}}, "notes_on_the_results": {"notes": ["Through its 4 S, Fe shares edges with 3 In and 4 Zr, and corners with 2 Fe (Fe–S–Fe 105°) and 4 In. Through its 8 S, In shares faces with 2 In, edges with 3 Fe, 4 In and 6 Zr, and corners with 4 Fe and 4 Zr. Through its 6 S, Zr shares edges with 4 Fe, 6 In and 2 Zr, and corners with 4 In and 2 Zr (Zr–S–Zr 137°).", "The formation energy is relative to ferromagnetic bcc Fe, tetragonal In, ω-Zr (lower in r²SCAN than its usual form) and orthorhombic S₈.", "The InS in the mixture lies 5 meV per atom below a measured form, which is in space group Pnnm (COD 1540925).", "The magnetic order is undecided, since an order that lay near or below parallel spins in rougher runs has no final run on this structure.", "A distortion to a lower symmetry shifts atoms by up to 0.07 Å, which is averaged out in the structure that is given. Before that averaging, Fe has 4 S (2 at 2.29, 1 at 2.30 and 1 at 2.36 Å).", "It has no gap, as the valence and conduction bands overlap, by at least 0.44 eV."]}, "run_times": {"relaxation_and_ground_state": ["The learned potential PET-OMat, first guess at the structure, which DFT may not use (12 atoms): 7 s on 4 vCPUs (AMD EPYC).", "r²SCAN single point, 2 runs (12 atoms): 14 s (40 k-points, spin-polarised) and 14 s (180 k-points, light settings) on 4 vCPUs (AMD EPYC).", "r²SCAN single point, 16 runs (spin-polarised): from 8 s (12 atoms, 192 k-points, light settings) to 71 s (24 atoms, 192 k-points) on 16 vCPUs (AMD EPYC), summing to 8.6 min.", "r²SCAN relaxation, 11 runs (spin-polarised): from 27 s (12 atoms, 480 k-points, 3 steps) to 2.8 min (48 atoms, 48 k-points, 8 steps) on 16 vCPUs (AMD EPYC), summing to 16 min.", "r²SCAN single point with band energies, 4 runs (24 atoms, 192 k-points, spin-polarised): from 62 s (bands at 17 k-points) to 1.9 min (bands at 154 k-points) on 16 vCPUs, summing to 5.9 min.", "Together these used 8.3 vCPU-hours."]}}